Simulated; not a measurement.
{"formula": "PtBe5", "space_group": "F-43m", "property": "lattice thermal conductivity", "of": {"temperature_K": 300}, "method": {"name": "the phonons' Boltzmann equation with three-phonon, four-phonon and isotope scattering, and wave-like tunnelling between branches, on forces from r²SCAN", "program": "The DFT code, phono3py 4.13 and FourPhonon 1.3, with our own scripts for the force constants", "known_error": "In our test of r²SCAN near 300 K on 44 crystals that are bonded in three dimensions, it lay typically 13% above single crystals' measured values and 50% above polycrystals', and one in ten was off by a factor of 2."}, "notes": ["The conductivity is a mean over directions, for the perfect lattice as it is at 0 K, whether or not that survives to this temperature.", "The force constants were fitted to the forces in 92 randomly displaced supercells, without the long-range forces of Born charges, for which the crystal's gap in r²SCAN is too narrow.", "The strongest bonds set the cubic forces' share, which says little of a loosely held atom.", "The carriers' medians are weighted by the heat that each mode carries, and that of the free path needn't be the product of the other two. These medians follow whichever modes still carry the heat, so more scattering can raise them.", "Branches are counted from the lowest at each wavevector.", "The phonons' mesh has 2,197 wavevectors, and a listed mode's share of the heat is that of all its equivalent wavevectors together. The modes nearest Γ also stand for the longer waves that the mesh misses, so their shares, and those of the lowest frequencies, depend on the mesh.", "Tunnelling between branches is in the conductivity, and is left out of the shares of the heat and of the medians.", "The grains' walls are taken to scatter every phonon.", "An element's sites are numbered in the order in which the structure lists them.", "Wavevectors q are in the reciprocal axes of the conventional cell.", "The values leave out spin–orbit coupling.", "The remaining notes are on the crystal's structure and ground state.", "In an intermetallic compound, boride, carbide or silicide of a transition metal, the gap in r²SCAN can be too wide as well as too narrow."], "values": {"conductivity_W_per_m_K": 20, "isotopically_pure_conductivity_W_per_m_K": 21, "conductivity_in_100_nm_grains_W_per_m_K": 12, "frequency_below_which_heat_is_carried_in_100_nm_grains_cm-1": {"50%": 122, "90%": 510}, "percent_of_heat_by_the_lowest_three_branches_in_100_nm_grains": 62, "lattice_thermal_diffusivity_mm2_per_s": 6.4, "isochoric_heat_capacity_MJ_per_m3_K": 3.17, "heat_carriers": {"median_free_path_nm": 70, "median_speed_km_per_s": 3.5, "median_lifetime_ps": 23, "percent_of_heat_capacity_that_carries_half_the_heat": 1.4}, "frequency_below_which_heat_is_carried_cm-1": {"50%": 97, "90%": 452}, "percent_of_heat_by_frequency_cm-1": {"0 to 100": 52, "100 to 200": 25, "200 to 300": 0, "300 to 400": 7, "400 to 500": 9, "500 to 600": 5, "over 600": 2}, "percent_of_heat_by_branch": {"1": 22, "2": 27, "3": 27, "4": 1, "5": 2, "6": 2, "7 to 18": 18}, "modes_that_carry_the_most_heat": [{"branch": 3, "at": "q = (1/13, 1/13, 1/13)", "equivalent_wavevectors": 8, "frequency_cm-1": 52, "speed_km_per_s": 6.4, "lifetime_ps": 50, "percent_of_heat": 5.2}, {"branch": 3, "at": "q = (2/13, 0, 0)", "equivalent_wavevectors": 6, "frequency_cm-1": 61, "speed_km_per_s": 6.3, "lifetime_ps": 67, "percent_of_heat": 4.8}, {"branch": 1, "at": "q = (1/13, 1/13, 1/13)", "equivalent_wavevectors": 8, "frequency_cm-1": 35, "speed_km_per_s": 4.5, "lifetime_ps": 79, "percent_of_heat": 4.2}, {"branch": 2, "at": "q = (1/13, 1/13, 1/13)", "equivalent_wavevectors": 8, "frequency_cm-1": 35, "speed_km_per_s": 4.5, "lifetime_ps": 79, "percent_of_heat": 4.2}, {"branch": 3, "at": "q = (3/13, 1/13, 1/13)", "equivalent_wavevectors": 24, "frequency_cm-1": 91, "speed_km_per_s": 4.8, "lifetime_ps": 29, "percent_of_heat": 3.7}, {"branch": 2, "at": "q = (2/13, 2/13, 0)", "equivalent_wavevectors": 12, "frequency_cm-1": 57, "speed_km_per_s": 4.3, "lifetime_ps": 52, "percent_of_heat": 2.8}, {"branch": 2, "at": "q = (3/13, 1/13, 1/13)", "equivalent_wavevectors": 24, "frequency_cm-1": 64, "speed_km_per_s": 4.0, "lifetime_ps": 30, "percent_of_heat": 2.6}, {"branch": 3, "at": "q = (2/13, 2/13, 0)", "equivalent_wavevectors": 12, "frequency_cm-1": 79, "speed_km_per_s": 5.2, "lifetime_ps": 27, "percent_of_heat": 2.2}], "heat_capacity_weighted_anharmonic_linewidth_percent_of_frequency": 0.73, "cubic_forces_at_classical_thermal_displacements_percent_of_harmonic": 13, "four_phonon_percent_of_heat_carrying_phonons_scattering": 6, "tunnelling_percent_of_conductivity": 2}, "structure": {"cell": {"a": 5.961}, "sites": [["Pt", "4a", 0, 0, 0], ["Be", "4c", 0.25, 0.25, 0.25], ["Be", "16e", 0.6245, 0.6245, 0.6245]], "relaxed_in": "r²SCAN", "starting_structure": "a calculated one from the Materials Project"}, "ground_state": {"method": "r²SCAN", "program": "dft", "energy_above_hull_meV_per_atom": 0, "magnetic_order": "none"}, "notes_on_the_results": {"notes": ["The conductivity would be 7% higher without four-phonon scattering, and 2% lower in the relaxation-time approximation.", "Our own correction for the longest sound waves, which phono3py's mesh samples poorly, gives 11% of the conductivity.", "By the fitted force constants, the lowest optical mode at Γ is 282 cm⁻¹, with 83% of its kinetic energy on Be (43% on Be1 and 40% on Be2) and 17% on Pt; and the lowest mode of the waves that double the cell, at X, is 125 cm⁻¹, moving the atoms mostly across the wavevector, with 99% of its kinetic energy on Pt.", "A separate calculation of its harmonic spectrum, by frozen waves, found no imaginary mode at its own wavevectors."]}, "run_times": {"this_property": ["Drawing of randomly displaced supercells: 1 s on 4 vCPUs (AMD EPYC).", "r²SCAN single point, 80 runs: from 5 s (24 atoms, 72 k-points) to 18 s (30 atoms, 72 k-points) on 16 vCPUs (AMD EPYC), summing to 12 min.", "r²SCAN single point, 16 runs (18 atoms): from 9 s to 18 s (both of those: 96 k-points) on 4 vCPUs (AMD EPYC), summing to 3.3 min.", "phono3py and FourPhonon, phonon Boltzmann transport with three-phonon scattering and randomly sampled four-phonon processes, after a fit of force constants to given forces (6 atoms, 2,197 three-phonon q-points): 76 s on 16 vCPUs (AMD EPYC).", "Together these used 3.8 vCPU-hours."]}}